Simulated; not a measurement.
{"series": "Capture at the levels of Ti_Si–v_C in 4H-SiC", "what_changes": "the charge", "about": "These values are gathered from the members' own records, and the series may have further members that aren't given here. A pair of members is compared in the methods that have both. The methods disagree on it if two put it in opposite orders, each by more than any stated margin, and it's otherwise too close to tell if one is within that margin. Signs are counted likewise. A percentage is null where the mean size is within the margin. Agreement between methods doesn't show that they're right.", "quantities": [{"quantity": "the level above the valence band, in eV", "methods_and_checks": ["DFT, in supercells of 120 to 224 sites, with the screened hybrid HSE06, r²SCAN with 1/ε∞ of exact exchange (DD-r²SCAN), the middle-range hybrid HISS and plain r²SCAN. Each has its own band edges and its own curves, along the line between the two charges' minima. A small v is a vacancy. HSE06's levels passed their lab check, missing 55 measured ones, mostly in Si, Ge and GaN, by 0.13 eV on average (10% of the gap), while HISS's and r²SCAN's failed it. HSE06's differences within a host missed by 0.14 eV, nearly their own mean size, its only three in oxides were about 0.4 eV too shallow, and no gate oxide or silicon nitride was checked."], "members": [{"member": "(+2/+1)", "note": "It lies on the hexagonal site of C and the quasi-cubic site of Si.", "HSE06": 0.88, "DD-r²SCAN": 0.97, "HISS": 1.14, "r²SCAN": 0.49}, {"member": "(+1/0)", "note": "It lies on the hexagonal site of C and the quasi-cubic site of Si. Its own record has further notes.", "HSE06": 1.35, "DD-r²SCAN": 1.53, "HISS": 1.7, "r²SCAN": 1.01}, {"member": "(0/-1)", "note": "It lies on the hexagonal site of C and the quasi-cubic site of Si. Its own record has further notes.", "DD-r²SCAN": 2.01, "HISS": 2.15, "r²SCAN": 1.55}, {"member": "(-1/-2)", "note": "It lies on the hexagonal site of C and the quasi-cubic site of Si.", "HSE06": 2.41, "DD-r²SCAN": 2.6, "HISS": 2.71}]}, {"quantity": "the mean of the two charges' relaxation energies, in eV", "methods_and_checks": ["DFT, in supercells of 120 to 224 sites, with the screened hybrid HSE06, r²SCAN with 1/ε∞ of exact exchange (DD-r²SCAN), the middle-range hybrid HISS and plain r²SCAN. Each has its own band edges and its own curves, along the line between the two charges' minima. A small v is a vacancy. These missed their lab check: 20 in HSE06, mostly in GaN, were too large by 0.17 eV on average (53% of their mean), as an offset and not a factor, though changes within a host were good to 28%."], "members": [{"member": "(+2/+1)", "note": "It lies on the hexagonal site of C and the quasi-cubic site of Si.", "HSE06": 0.44, "DD-r²SCAN": 0.45, "HISS": 0.45, "r²SCAN": 0.41}, {"member": "(+1/0)", "note": "It lies on the hexagonal site of C and the quasi-cubic site of Si. Its own record has further notes.", "HSE06": 0.46, "DD-r²SCAN": 0.46, "HISS": 0.55, "r²SCAN": 0.41}, {"member": "(0/-1)", "note": "It lies on the hexagonal site of C and the quasi-cubic site of Si. Its own record has further notes.", "DD-r²SCAN": 0.48, "HISS": 0.52, "r²SCAN": 0.43}, {"member": "(-1/-2)", "note": "It lies on the hexagonal site of C and the quasi-cubic site of Si.", "HSE06": 0.43, "DD-r²SCAN": 0.44, "r²SCAN": 0.41}]}, {"quantity": "the classical barrier to capturing an electron, in eV, where the level is in the gap and the curves give one under 2.5", "methods_and_checks": ["DFT, in supercells of 120 to 224 sites, with the screened hybrid HSE06, r²SCAN with 1/ε∞ of exact exchange (DD-r²SCAN), the middle-range hybrid HISS and plain r²SCAN. Each has its own band edges and its own curves, along the line between the two charges' minima. A small v is a vacancy. These missed their lab check: half of 16 in HSE06 were 0.12 to 2.3 eV where the measured activation energy is under 0.09, so a high one doesn't show that the real capture is slow."], "members": [{"member": "(+2/+1)", "note": "It lies on the hexagonal site of C and the quasi-cubic site of Si. HSE06's and r²SCAN's rest on an extended curve."}, {"member": "(+1/0)", "note": "It lies on the hexagonal site of C and the quasi-cubic site of Si. Its own record has further notes. HSE06's, DD-r²SCAN's, HISS's and r²SCAN's rest on an extended curve."}, {"member": "(0/-1)", "note": "It lies on the hexagonal site of C and the quasi-cubic site of Si. Its own record has further notes. HSE06's, DD-r²SCAN's, HISS's and r²SCAN's rest on an extended curve."}, {"member": "(-1/-2)", "note": "It lies on the hexagonal site of C and the quasi-cubic site of Si.", "HSE06": 0.06, "r²SCAN": 0.01}]}, {"quantity": "the classical barrier to capturing a hole, in eV, where the level is in the gap and the curves give one under 2.5", "methods_and_checks": ["DFT, in supercells of 120 to 224 sites, with the screened hybrid HSE06, r²SCAN with 1/ε∞ of exact exchange (DD-r²SCAN), the middle-range hybrid HISS and plain r²SCAN. Each has its own band edges and its own curves, along the line between the two charges' minima. A small v is a vacancy. These missed their lab check: half of 16 in HSE06 were 0.12 to 2.3 eV where the measured activation energy is under 0.09, so a high one doesn't show that the real capture is slow."], "members": [{"member": "(+2/+1)", "note": "It lies on the hexagonal site of C and the quasi-cubic site of Si.", "r²SCAN": 0.0}, {"member": "(+1/0)", "note": "It lies on the hexagonal site of C and the quasi-cubic site of Si. Its own record has further notes."}, {"member": "(0/-1)", "note": "It lies on the hexagonal site of C and the quasi-cubic site of Si. Its own record has further notes. HSE06's is not found, as too few points count."}, {"member": "(-1/-2)", "note": "It lies on the hexagonal site of C and the quasi-cubic site of Si. HSE06's and r²SCAN's rest on an extended curve."}]}]}